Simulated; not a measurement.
{"formula": "PtGeSe", "space_group": "Pca2_1", "property": "point defect", "of": {"defect": "Cl on Se's site"}, "method": {"name": "DD-RSH-CAM supercell at one k-point, with the atoms held where r²SCAN left them after a search in PBEsol, and corrected for its size", "program": "VASP 6.6.1, with our DFT code for the band gap and the permittivities, and pydefect 0.10.1 for the correction", "known_error": "Seventeen donors' levels were 0.19 eV from measured ones on average, but the six deeper than 0.1 eV were 0.4 off and the worst 1.7."}, "notes": ["Charges from +1 to −1 were calculated, in a supercell of 48 atoms whose images lie 10.5 Å apart. There, at one mean-value k-point, away from Γ, VASP relaxed eight defect structures with PBEsol, and then, with r²SCAN, the best at each charge that the defect held. A relaxation stops, often at its first step in the second functional, once it is predicted to gain under 4 meV more in the first or 8 meV in the second, and that gain is counted. One that runs out of steps may have up to 50 meV left. The size correction (after Kumagai and Oba) uses a static permittivity of 23 to 26 by axis.", "Only the nearest neighbours are listed, so longer bonds may be left out.", "A shallow level's depth isn't the hybrid's own, since the model takes its mass and permittivity from the study in r²SCAN."], "caution": "Some of these results are doubtful; see the notes after them.", "values": {"host_band_gap_eV": 0.65, "stable_charges": [1, 0], "further_charges_may_be_stable": true, "transition_levels": [{"charges": "+1/0", "above_valence_band_eV": 0.65, "below_conduction_band_eV": 0.0, "kind": "shallow donor"}]}, "structure": {"cell": {"a": 6.054, "b": 6.111, "c": 6.025}, "sites": [["Pt", "4a", -0.0095, 0.2605, 0], ["Ge", "4a", 0.1177, 0.6253, 0.1212], ["Se", "4a", 0.1166, 0.1368, 0.3886]], "relaxed_in": "r²SCAN", "starting_structure": "a measured one from the Crystallography Open Database"}, "ground_state": {"method": "r²SCAN", "program": "our DFT code", "energy_above_hull_meV_per_atom": 0, "magnetic_order": "none"}, "notes_on_the_results": {"notes": ["VASP then ran DD-RSH-CAM on two of the defect's structures and on the perfect cell, with the atoms held. Those are the states that were stable in r²SCAN or might become so, and the hybrid hasn't tested any other charge. The valence-band top is the perfect cell's highest level, moved by r²SCAN's step from its k-point to the true top, and the gap of 0.6 eV is DD-RSH-CAM's by our DFT code. These values leave out spin–orbit coupling, which hardly changes the ground state's gap. DD-RSH-CAM's share of exact exchange falls from 100% at short range to 5% at long range, which is the inverse of the crystal's electronic permittivity, and is half way between at 0.4 Å. Where a band edge is made of d levels whose shell isn't full, DD-RSH-CAM's gap can be far too wide: by 1 to 3 eV in the monoxides from MnO to NiO (Liu et al., 2020, J. Phys.: Condens. Matter 32, 015502). In our tests it is 0.7 eV too wide in TiO₂, whose shell is empty, and in LiCoO₂, whose cobalt has no moment, it is 6.5 eV where HSE06 gives 4.2.", "As the Fermi level rises through the gap, the defect's charge goes from +1 to 0. (+1/0) is shallow: no deeper state of its electron was found, and a hydrogen-like model with a calculated band mass of 0.19 free-electron masses binds it by under 0.01 eV. No negative state was found to be stable in the gap.", "Counting from the valence-band top, the study from r²SCAN's energies, in HSE06's gap of 0.9 eV, has (+1/0) shallow, under 0.01 eV from the conduction-band bottom by a hydrogen-like model.", "At a charge of +1, it has 1 Ge at 2.56 Å and 3 Pt at 2.60 to 2.65 Å, where Se had 1 Ge at 2.47 Å and 3 Pt at 2.58 to 2.60 Å.", "In DD-RSH-CAM some of the charge is in a band at a charge of 0, so that state is left out.", "This method can miss carriers that trap themselves on low-spin Co in its oxides, so it may miss one on Pt here, and a shallow level may in truth be deep. At a charge of −1 the extra electrons spread widely from each of the search's usual starting structures that settled in PBEsol, whose conduction band lies too low. So four distorted starting structures were relaxed again at a k-point where that band lies 0.17 eV higher. None gave a settled structure with those electrons localised in the gap. A DX centre isn't ruled out.", "These further numbers aren't settled. A state at a charge of 0 isn't counted, since some of the charge is in a band. If it is counted, then by DD-RSH-CAM's own states, at +1 and 0, (+1/0) lies 0.23 eV inside the conduction band. The energy of so spread an electron depends on the cell. At its one k-point, the perfect crystal's lowest empty level lies 0.50 eV above the conduction-band bottom, and the electron gains up to 0.11 eV by exchange with itself.", "The remaining notes are on the crystal's structure and ground state.", "At its size, the gap in r²SCAN is typically 20 to 40% too narrow, by our tests, and can be under half the real one."]}, "run_times": {"this_property": ["Our DFT code, r²SCAN DFPT permittivity and Born charges with their ground state (12 atoms, 96 k-points, 8×8×8 k-mesh for the density and further k-points of its own for the field's response): 2.2 min on 16 vCPUs (AMD EPYC).", "Our DFT code, RPA@r²SCAN dielectric matrix at one q-point with its ground state (12 atoms, 2 k-points, 930 empty bands, 150 eV screening cutoff): 17 s on 16 vCPUs (AMD EPYC).", "Our DFT code, DD-RSH-CAM single point, 2 runs (12 atoms, 5×5×5 k-mesh): 4.4 to 5.4 min each on 16 vCPUs (AMD EPYC).", "Our DFT code, DD-RSH-CAM's screened stand-in single point with band energies (12 atoms, 5×5×5 k-mesh, bands at 6 k-points): 6.4 min on 16 vCPUs (AMD EPYC).", "Our DFT code, HSE06 single point with band energies (12 atoms, 5×5×5 k-mesh, bands at 6 k-points): 4.4 min on 16 vCPUs (AMD EPYC).", "Our DFT code, HSE06 single point (12 atoms, 5×5×5 k-mesh): 2.8 min on 16 vCPUs (AMD EPYC).", "Our DFT code, r²SCAN single point with band energies (12 atoms, 5×5×5 k-mesh, bands at 4 k-points): 18 s on 4 vCPUs (AMD EPYC).", "Our DFT code, r²SCAN DFPT Γ-point phonons, permittivity and Born charges with their ground state (12 atoms, 96 k-points, 8×8×8 k-mesh for the density and further k-points of its own for the field's response): 3.2 min on 16 vCPUs (AMD EPYC).", "pydefect, finite-size charge corrections, 8 runs: 2 s each on 4 vCPUs, summing to 16 s.", "Its runs, timed or not, include those on the perfect crystal, and the semilocal search for the defect's structures."]}}